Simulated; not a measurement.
{"material": "amorphous Si₃₄Se₃₇Te₂₉", "nominal_atomic_percent": {"Se": 37.0, "Si": 34.0, "Te": 29.0}, "how_its_cells_were_made": "A learned potential (a NEP) cooled 6 melts of about 100 atoms (starting temperature 1200 K) at 0.7 K/ps, under 0.3 GPa, and another, PET-MAD, annealed them. VASP, in r²SCAN+rVV10 without spin, then relaxed each glass's atoms and volume at 0 K. The melts were cooled under a load, which was chosen to bring six trial glasses near their measured densities. So fast a quench leaves more disorder than a real glass has, and the composition may really crystallise or unmix.", "cell": "Number 1 of 6. One cell's values scatter about the glass's.", "atoms_in_the_cell": {"Se": 37, "Si": 34, "Te": 29}, "structure": {"method": "A learned potential's quench, last relaxed in r²SCAN+rVV10 by our DFT code.", "cubic_cell_side_angstrom": 14.939, "positions_angstrom": {"Se": [[5.74, 1.57, 2.47], [11.41, 10.8, 9.22], [2.48, 11.23, 8.3], [4.08, 8.39, 2.1], [12.59, 10.0, 5.71], [0.8, 5.67, 8.78], [7.5, 7.17, 0.91], [4.23, 10.6, 11.66], [12.69, 3.89, 9.52], [9.52, 5.59, 10.2], [9.15, 8.38, 6.31], [11.65, 3.84, 4.17], [3.57, 2.88, 14.73], [9.72, 9.99, 14.79], [9.37, 2.95, 7.37], [14.0, 6.29, 5.03], [12.15, 12.93, 12.31], [1.38, 12.64, 3.9], [5.63, 2.31, 6.34], [12.34, 0.88, 1.77], [4.86, 5.05, 2.39], [7.95, 4.32, 4.19], [6.31, 10.75, 14.44], [0.68, 9.44, 2.43], [7.53, 14.51, 7.92], [7.78, 8.14, 12.03], [11.88, 1.92, 12.68], [4.76, 6.55, 13.71], [2.88, 0.84, 11.97], [9.73, 12.45, 6.24], [13.92, 12.36, 0.82], [14.17, 0.67, 10.35], [8.55, 0.57, 4.53], [7.03, 5.58, 7.5], [14.33, 2.8, 6.53], [7.97, 4.68, 13.0], [1.91, 2.0, 8.67]], "Si": [[2.36, 9.22, 0.88], [7.33, 3.15, 14.6], [0.8, 11.66, 1.95], [7.07, 6.68, 13.67], [10.58, 9.33, 4.8], [14.25, 14.58, 1.42], [5.76, 13.05, 7.81], [11.71, 6.06, 4.78], [6.73, 0.36, 5.94], [4.23, 9.8, 7.87], [8.06, 11.19, 0.92], [7.8, 2.28, 3.17], [13.54, 2.7, 11.24], [0.22, 14.6, 3.57], [12.2, 0.07, 11.35], [13.86, 2.52, 1.04], [7.47, 3.67, 6.33], [2.34, 2.77, 10.78], [5.25, 6.78, 0.96], [2.35, 6.7, 7.45], [13.89, 4.04, 4.65], [9.59, 11.34, 4.2], [11.73, 11.65, 7.07], [10.63, 6.67, 6.82], [8.12, 10.09, 13.17], [1.19, 3.83, 7.48], [9.24, 5.16, 8.02], [5.41, 3.3, 1.02], [4.55, 2.2, 12.77], [3.14, 12.12, 10.28], [10.63, 12.49, 10.6], [11.82, 5.94, 10.3], [2.34, 10.76, 12.92], [0.26, 3.3, 2.84]], "Te": [[10.76, 12.62, 2.36], [2.96, 11.7, 0.42], [7.36, 10.59, 3.29], [0.41, 0.98, 14.59], [10.96, 7.66, 2.96], [0.59, 3.94, 12.21], [8.33, 12.05, 11.57], [13.97, 6.34, 1.23], [12.84, 4.41, 14.57], [4.56, 3.97, 10.96], [4.97, 13.57, 5.46], [10.35, 14.81, 9.68], [12.42, 7.44, 8.36], [4.01, 9.33, 5.43], [9.29, 2.68, 1.16], [4.54, 14.12, 9.74], [6.53, 10.68, 8.23], [4.01, 7.62, 9.12], [1.44, 8.54, 5.97], [8.64, 13.62, 0.95], [12.46, 7.06, 12.33], [1.91, 1.53, 3.69], [1.01, 12.44, 11.65], [1.35, 8.53, 13.62], [6.76, 1.1, 13.2], [12.98, 14.63, 4.89], [1.49, 5.24, 1.77], [2.96, 4.76, 5.94], [13.58, 13.35, 7.27]]}}, "density": {"method": "The volume that VASP's r²SCAN+rVV10 gave after the learned potential's quench.", "known_error": "It was about 4% under the measured density in 32 chalcogenide glasses and films.", "g_per_cm3": 3.77}, "thermal_conductivity": {"method": "Calculated by the harmonic theory of Allen and Feldman, in r²SCAN+rVV10 without spin, by our plane-wave PAW DFT code. That relaxed the cell's atoms again at its volume, to 0.003 eV/Å, and found its force constants by perturbation theory, at 300 eV and Γ. They were interpolated to 4×4×4 wavevectors. The long-ranged forces of the Born charges are left out in this cell, where the filled and empty levels at that k-point, which may be a defect's, lie within 0.5 eV, and the levels there are smeared by 0.05 eV. A mode's diffusivity sums its couplings to the others by the heat flux, and we gave that sum's delta function a Gaussian's standard deviation of 0.44 meV, which is four spacings of the lower half of the modes. The modes have Bose–Einstein statistics, and the structure is frozen at every temperature. Anharmonicity, the long free paths of sound waves, any electrons' heat and a film's interfaces are left out.", "known_error": "It usually reads low, and it failed its check on changes. For about 35 chalcogenide glasses and films at room temperature, it gave a median of about 0.75 of the measured value, and 0.6 to 1.15 for eight in ten. Most bulk selenides read about 0.7, as did Ge₂Sb₂Te₅, the best-measured film, while one laboratory's films and two Te-rich glasses mostly read high. It followed the changes among bulk Ge–Ga–Se glasses, but among like tellurides it did worse than assuming none. Other temperatures are unchecked, and many such glasses soften or crystallise below 600 K.", "at_300_k_w_per_m_k": 0.134, "along_x_y_and_z_at_300_k_w_per_m_k": [0.103, 0.145, 0.155], "by_temperature_w_per_m_k": {"100 K": 0.114, "150 K": 0.123, "200 K": 0.129, "250 K": 0.132, "300 K": 0.134, "400 K": 0.137, "500 K": 0.138, "600 K": 0.139}}, "run_times": ["r²SCAN+rVV10 relaxation, perturbation theory and Allen–Feldman sums in our DFT code (100 atoms): 851 s on 16 vCPUs (AMD EPYC)."]}